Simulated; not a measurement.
{"formula": "SmZn", "space_group": "Pm-3m", "property": "electron–phonon coupling and superconductivity", "method": {"name": "An attempt at harmonic phonons and their coupling to the electrons by linear response in r²SCAN, without spin–orbit coupling, and then at the isotropic Eliashberg equations, with an assumed μ* of 0.13, the conventional value (arXiv:cond-mat/9604124), which we take at the phonons' root mean square energy", "program": "our DFT code", "known_error": "In our tests on 39 superconductors it gave 0.3 to 5.5 times the measured transition temperature, and typically 1.3 times, on 20 its λ was typically 1.5 times the value inferred from experiment, and a few metals that hardly superconduct, or don't, got transitions of up to 12 K, but no crystal in those tests has 4f moments."}, "notes": ["The 4f moments of Sm, which would break the pairs and could remove any transition, are left out.", "The remaining notes are on the crystal's structure and ground state.", "Sm is calculated as trivalent, with its 4f electrons held in the core, so their moment and levels are left out. Its PAW file is pslibrary's, regenerated with an added f projector that was set by agreement with VASP."], "caution": "Some of these results are doubtful; see the notes after them.", "structure": {"cell": {"a": 3.619}, "sites": [["Sm", "1a", 0, 0, 0], ["Zn", "1b", 0.5, 0.5, 0.5]], "relaxed_in": "r²SCAN", "starting_structure": "a measured one from the Crystallography Open Database"}, "values": {"electron_phonon_coupling_lambda": null, "superconducting_temperature_without_4f_moments_K": null}, "ground_state": {"method": "r²SCAN", "program": "our DFT code", "energy_above_hull_meV_per_atom": 0, "magnetic_order_without_4f_moments": "ferromagnetic", "kind_of_order_is_decided_in_this_method": false}, "notes_on_the_results": {"notes": ["No value is given. The ground state has moments, which a run in PBEsol didn't keep, and this calculation is of the crystal without them.", "The run's numbers follow all the same. They may be far off.", "Our DFT code relaxed the crystal again in r²SCAN, where its volume is 0.1% smaller. Linear response gave its harmonic phonons and their coupling to the electrons, on a mesh that stands for a supercell 15 Å wide. The electrons' smearing of 0.4 eV, with which the phonons were calculated, can hide a weak charge-density wave. For the sums over the Fermi surface, the phonons and their coupling were interpolated onto a much denser mesh.", "Coupling: λ = 1.06, with 1.27 states per eV per atom at r²SCAN's Fermi level. The density of states is averaged over much less than 0.1 eV, and a mean over that range differs from it. The phonons that couple have a logarithmic mean of 9.0 meV and a root mean square of 11.1 meV, so λ⟨ω²⟩ = 131 meV². That product goes inversely as the mass of the atoms that move, so it weighs light atoms most, and compares the strength of scattering only between crystals of like masses. The highest phonon is 17.1 meV.", "Phonons under 9.7 meV give half of λ. By wavevector, the 32% of the zone that couples most strongly gives half. The three lowest of the 6 branches give 60%. By the atoms that move, Sm gives 0.55 and Zn gives 0.52.", "Transition: the isotropic Eliashberg equations give 6.9 K with an assumed repulsion of μ* = 0.13 at the phonons' root mean square energy, 8.2 K with 0.10 and 5.6 K with 0.16. McMillan's formula gives 7.0 K, and Allen and Dynes's 7.4 K.", "The anisotropic equations, which let the gap vary over the Fermi surface as it can in a clean crystal, and follow the density of states away from the Fermi level, give 7.5 K. At a quarter of that temperature, the middle 90% of the states at the Fermi level have gaps of 0.88 to 1.51 meV, a spread of 51% of their mean.", "The coupling makes the electrons 1 + λ = 2.06 times as heavy, and with that their heat capacity over the temperature is γ = 12.31 mJ/(mol K²) per formula unit. The bands alone give a plasma energy of E = 4.1 eV and a Fermi speed of v = 0.34 × 10⁶ m/s, in the mean over directions. Without defects, the London penetration depth is then ħc√(1 + λ)/E = 70 nm. Mitrović's fit gives a superconducting gap of Δ = 1.16 meV for the isotropic transition, and so a coherence length of ħv/(πΔ(1 + λ)) = 30.1 nm.", "With an eighth of the points on the mesh for the Fermi surface, λ comes out within 1%, and the transition within 0.1 K. The density of states on the mesh for the Fermi surface is 8% above the converged one, so λ is probably about as much too high. The figure that is given for the states at the Fermi level is the converged one, and not the mesh's. There were 2 runs, in which the phonons' mesh, the k-points and the Fermi surface's mesh stood for supercells of the following widths. At 15, 46 and 123 Å, the Fermi surface wasn't well resolved, and λ was 1.06. The run at 15, 46 and 164 Å gave this result. The phonons' own mesh wasn't refined. At q = (0.5, 0, 0) and q = (0.5, 0.5, 0) in the reciprocal axes of the cell that is given, where a distortion would double the primitive cell, the phonons are merely interpolated, so an instability there could be missed.", "The remaining notes are on the crystal's structure and ground state.", "The magnetic order is undecided, since the lowest states are too close to rank with confidence. DFT often gives a metal weak moments, outside its 4f shells, that the real one lacks, so this one's may not be real. In the real crystal, ordered 4f spins can induce such weak moments, and set their order."]}, "run_times": {"this_property": ["Our DFT code, r²SCAN single point (2 atoms, 256 k-points): 5 s on 4 vCPUs (Intel Xeon).", "Our DFT code, r²SCAN relaxation, 2 runs (2 atoms): 14 s (2,048 k-points, 4 steps) and 17 s (4,394 k-points, 2 steps) on 4 vCPUs (Intel Xeon).", "Our DFT code, r²SCAN DFPT electron–phonon coupling with its ground state, Boltzmann resistivity and Eliashberg equations, 2 runs (2 atoms, 1,458 k-points, 54-point q-mesh): 2.1 min (27,648-point fine k- and q-mesh) and 3.0 min (65,536-point fine k- and q-mesh) on 16 vCPUs (AMD EPYC).", "Together these used 84 vCPU-minutes."]}}